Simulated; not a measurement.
{"formula": "CaEu(CN2)Cl2", "space_group": "Cm", "property": "effective masses", "method": {"name": "r²SCAN without spin–orbit coupling or phonons, as the bare bands' conductivity masses, averaged over each edge's carriers at 300 K", "program": "The DFT code and BoltzTraP2 26.3.1", "known_error": "We have no test on magnets or on bands as narrow as its holes', whose masses depend strongly on the functional, and whose real carriers often hop as small polarons."}, "notes": ["A carrier's mass is the harmonic mean over directions.", "The distance to the next band is the least at one k-point, among the states within 0.1 eV of the edge.", "A density-of-states mass is that of one band with both spins which would hold as many carriers.", "Spin–orbit coupling on its heavy atoms can change the masses markedly.", "The moments are held in their order, which a real crystal may have lost at 300 K. Another order, even of nearly the same energy, can halve or double a heavy mass.", "Values are capped at 50 mₑ. A heavier mass is only rough, and the interpolation's noise can make it far too light.", "r²SCAN puts europium's filled 4f states too high, so the holes here may be theirs where a real crystal's aren't.", "Coordinates of k are in the reciprocal axes of the conventional cell.", "The remaining notes are on the crystal's structure and ground state.", "r²SCAN can make the volume of a compound of divalent Eu 5% too small.", "r²SCAN puts europium's filled 4f states too high, so the real gap may be much wider than r²SCAN's.", "r²SCAN can choose the wrong magnetic order, or give one to a crystal that really has none."], "caution": "Some of these results are doubtful; see the notes after them.", "values": {"electron_mass_mₑ": 1.7, "electron_masses_by_direction_mₑ": {"along b": 1.5, "at 21° from the normal to the ab plane": 1.6, "at 12° from [10−1]": 1.9}, "electron_density_of_states_mass_mₑ": 2.3, "effective_density_of_conduction_states_at_300_K_per_cm3": 8.7e+19, "conduction_bottom_at": "zone-boundary point k = (1, 0, 0)", "distance_to_the_next_conduction_band_of_its_spin_eV": 0.45, "distance_to_the_conduction_bottom_of_the_other_spin_eV": 0.31, "hole_mass_mₑ": "over 50", "hole_masses_by_direction_mₑ": {"along b": "over 50", "along a": "over 50", "normal to the ab plane": "over 50"}, "hole_density_of_states_mass_mₑ": 22, "effective_density_of_valence_states_at_300_K_per_cm3": 2.5e+21, "valence_top_at": "zone-boundary point k = (1, 0, 0)", "distance_to_the_next_valence_band_of_its_spin_eV": 0.0, "distance_to_the_valence_top_of_the_other_spin_eV": "over 3"}, "structure": {"cell": {"a": 9.488, "b": 4.083, "c": 7.085, "beta": 98.25}, "sites": [["Ca", "2a", 0, 0, 0], ["Eu", "2a", 0.3684, 0, 0.5429], ["C", "2a", 0.6865, 0, 0.7836], ["N", "2a", 0.5693, 0, 0.8384], ["N", "2a", 0.8038, 0, 0.7294], ["Cl", "2a", 0.059, 0, 0.4143], ["Cl", "2a", 0.3149, 0, 0.1194]], "relaxed_in": "r²SCAN", "starting_structure": "a calculated one from the Open Quantum Materials Database"}, "ground_state": {"method": "r²SCAN", "program": "dft", "energy_above_hull_meV_per_atom": 6, "magnetic_order": "ferromagnetic", "kind_of_order_is_decided_in_this_method": false}, "notes_on_the_results": {"notes": ["Holes, whose edge lies at the zone-boundary point k = (1, 0, 0): 53 mₑ along b, 58 along a and 480 normal to the ab plane, with a harmonic mean of 79. Their density-of-states mass, that of one band with both spins which would hold as many carriers as all their valleys do, is 21.5 mₑ. At the edge's own wavevector, the next band of its spin lies 0.04 eV lower. Among the states within 0.1 eV of the edge, that vertical distance falls to zero. The other spin's edge lies about 3.51 eV lower.", "The gap of these bands, 1.34 eV, is well under HSE06's, 3.39, so their edges may be other states than the real ones, or have other shapes.", "The remaining notes are on the crystal's structure and ground state.", "The magnetic order is undecided, since the lowest states are too close to rank with confidence.", "The gap depends on the order: in r²SCAN and on the same k-points, another state, with opposed spins and no net moment, has a gap that is 0.09 eV wider."]}, "run_times": {"this_property": ["r²SCAN single point with band energies, 5 runs (7 atoms, 320 k-points, spin-polarised): from 12 s (bands at 263 k-points) to 41 s (bands at 320 k-points) on 16 vCPUs, summing to 2.2 min.", "BoltzTraP2, band interpolation and Boltzmann transport (7 atoms, 10 bands, 644 irreducible k-points): 18 s on 4 vCPUs (AMD EPYC).", "Together these used 36 vCPU-minutes."]}}